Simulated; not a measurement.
{"formula": "MgZn3O4", "space_group": "Cm", "property": "point defect", "of": {"defect": "interstitial O"}, "method": {"name": "HSE06 supercell at one k-point, with the atoms held where r²SCAN left them after a search in PBEsol, and corrected for its size", "program": "VASP 6.6.1, with our DFT code for the band gap and the permittivities, and pydefect 0.10.1 for the correction", "known_error": "This sort of defect wasn't checked systematically, but donors' levels deeper than 0.1 eV were 0.3 eV from measured ones on average, and anion vacancies' 0.5 eV."}, "notes": ["Charges from 0 to −2 were calculated, in a supercell of 72 atoms whose images lie 9.8 Å apart. There, at one mean-value k-point, away from Γ, VASP relaxed ten defect structures with PBEsol, and then, with r²SCAN, the best at each charge that the defect held. A relaxation stops, often at its first step in the second functional, once it is predicted to gain under 4 meV more in the first or 8 meV in the second, and that gain is counted. One that runs out of steps may have up to 50 meV left. The size correction (after Kumagai and Oba) uses a static permittivity of 7.6 to 8.6 by axis.", "Only its likeliest places were calculated, so a lower one may have been missed. Only the nearest neighbours are listed, so longer bonds may be left out.", "The remaining notes are on the crystal's structure and ground state.", "The gap of an oxide of Zn, Cd, In or tetravalent Sn in r²SCAN is often half the real one."], "caution": "Some of these results are doubtful; see the notes after them.", "values": {"host_band_gap_eV": 3.08, "stable_charges": [0, -2], "further_charges_may_be_stable": true, "transition_levels": [{"charges": "0/-2", "above_valence_band_eV": 2.85, "below_conduction_band_eV": 0.23}]}, "structure": {"cell": {"a": 11.784, "b": 3.25, "c": 5.609, "beta": 118.43}, "sites": [["Mg", "2a", 0, 0, 0], ["Zn", "2a", 0.2474, 0, 0.9094], ["Zn", "2a", 0.4985, 0, 0.495], ["Zn", "2a", 0.7481, 0, 0.4147], ["O", "2a", 0.0565, 0, 0.7219], ["O", "2a", 0.3064, 0, 0.3042], ["O", "2a", 0.5571, 0, 0.2204], ["O", "2a", 0.8096, 0, 0.8084]], "relaxed_in": "r²SCAN", "starting_structure": "a calculated one from the Materials Project"}, "ground_state": {"method": "r²SCAN", "program": "our DFT code", "energy_above_hull_meV_per_atom": 25, "magnetic_order": "none"}, "notes_on_the_results": {"notes": ["VASP then ran HSE06 on three of the defect's structures and on the perfect cell, with the atoms held. Those are the states that were stable in r²SCAN or might become so, and the hybrid hasn't tested any other charge. The valence-band top is the perfect cell's highest level, moved by r²SCAN's step from its k-point to the true top, and the gap of 3.1 eV is HSE06's by our DFT code.", "As the Fermi level rises through the gap, the defect's charge goes from 0 to −2. (0/−2) lies 2.85 eV above the valence-band top and 0.23 eV below the conduction-band bottom. It takes more than one electron at once (negative U), and there the charge −1 lies 0.45 eV higher. No positive state was found to be stable in the gap.", "Counting from the valence-band top, the study from r²SCAN's energies, in the same gap, has (0/−2) at 2.70 eV.", "At a charge of −2, it has 4 Zn at 1.95 to 2.34 Å and 2 Mg at 1.99 Å. At a charge of 0, it has 1 O at 1.53 Å, and one O atom has moved 0.8 Å away from it.", "At a charge of 0, HSE06 leaves a force of 1.3 eV/Å, net of any in the perfect cell, on an atom, so that state might gain up to some tenths of an eV by relaxing.", "No run was made at a positive charge, since the search stops where PBEsol shows no level of the defect's own for more holes, so such a state isn't ruled out. That near the conduction-band bottom, and at so high a charge, (0/−2) may not lie in the gap at all, given the error of the correction for the cell's size. Not every starting structure settled in the search for a distortion that traps a hole at a charge of −2, so a lower state at a charge of −1 may have been missed.", "HSE06 often makes so wide a gap too narrow, by a few tenths of an eV or, in the widest, by over 2 eV, so levels may lie further from one edge or both than is given, and one just inside the true gap may be missed."]}, "run_times": {"this_property": ["Our DFT code, r²SCAN single point (8 atoms, 96 k-points): 5 s on 4 vCPUs (AMD EPYC 9R45).", "Our DFT code, HSE06 single point with band energies (8 atoms, 108 k-points, bands at 1 k-point): 26 s on 16 vCPUs (AMD EPYC).", "Our DFT code, r²SCAN single point with band energies (8 atoms, 225 k-points, bands at 4 k-points): 7 s on 4 vCPUs (Intel Xeon 6975P-C).", "Our DFT code, r²SCAN DFPT Γ-point phonons, permittivity and Born charges with their ground state (8 atoms, 160 k-points, further k-points of its own for the field's response): 1.8 min on 4 vCPUs (AMD EPYC 9R45).", "pydefect, finite-size charge corrections, 14 runs: 1 to 5 s each on 4 vCPUs, summing to 40 s.", "Its runs, timed or not, include those on the perfect crystal, and the semilocal search for the defect's structures."]}}